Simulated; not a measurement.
{"formula": "KCdZn2(BO3)2F", "space_group": "P-31c", "property": "infrared spectrum", "method": {"name": "r²SCAN, from the harmonic vibrations at Γ and the Born charges", "program": "dft", "known_error": "In our tests of r²SCAN on 200 measured infrared and Raman lines of 41 crystals, half of the frequencies were within 1.6% and nine in ten within 7%, soft ones worst, but no intensity was compared with a measurement."}, "notes": ["By symmetry, the optical modes are 5A1g + 12Eg, seen in Raman spectra alone; 7A2u + 13Eu, seen in infrared spectra alone; and 6A1u + 7A2g, seen in neither.", "Only a few kinds of bond are examined in naming a mode's motion, so it may also stretch others.", "The lines are at their harmonic, transverse frequencies. Stability away from Γ wasn't calculated. Intensities are areas, averaged over directions and for a mole of the formula as it's written. A relative one has the largest as 100, and is null where symmetry forbids the line. Brackets give the direction of the field that is absorbed. Only the main shares of the kinetic energy are given.", "The remaining notes are on the crystal's structure and ground state.", "The gap in r²SCAN is typically 20 to 30% too narrow, by our tests."], "structure": {"cell": {"a": 5.026, "c": 15.094}, "sites": [["K", "2a", 0, 0, 0.25], ["Cd", "2b", 0, 0, 0], ["Zn", "4f", "1/3", "2/3", 0.1165], ["B", "4f", "1/3", "2/3", 0.5953], ["O", "12i", 0.0671, 0.3856, 0.5956], ["F", "2c", "1/3", "2/3", 0.25]], "relaxed_in": "r²SCAN", "starting_structure": "a measured one from the Crystallography Open Database"}, "values": {"infrared_active_lines": 20, "strongest_line_cm-1": 1243, "its_intensity_km_per_mol": 5434, "total_intensity_km_per_mol": 7896, "highest_polar_longitudinal_frequency_cm-1": 1356, "lines": [{"frequency_cm-1": 39, "symmetry": "Eu (⊥ c)", "relative_intensity": 0, "raman_active": false, "kinetic_energy": "Cd 38%, Zn 31%, O 26%"}, {"frequency_cm-1": 63, "symmetry": "Eg", "relative_intensity": null, "raman_active": true, "kinetic_energy": "K 31%, Zn 31%, O 21%"}, {"frequency_cm-1": 91, "symmetry": "Eg", "relative_intensity": null, "raman_active": true, "kinetic_energy": "Zn 45%, O 38%"}, {"frequency_cm-1": 92, "symmetry": "A1u", "relative_intensity": null, "raman_active": false, "kinetic_energy": "Cd 56%, O 28%"}, {"frequency_cm-1": 94, "symmetry": "Eu (⊥ c)", "relative_intensity": 0, "raman_active": false, "kinetic_energy": "F 40%, O 29%, Cd 17%"}, {"frequency_cm-1": 100, "symmetry": "Eu (⊥ c)", "relative_intensity": 0, "raman_active": false, "kinetic_energy": "K 65%"}, {"frequency_cm-1": 105, "symmetry": "A2g", "relative_intensity": null, "raman_active": false, "kinetic_energy": "Zn 76%"}, {"frequency_cm-1": 112, "symmetry": "Eg", "relative_intensity": null, "raman_active": true, "kinetic_energy": "K 51%, F 27%"}, {"frequency_cm-1": 119, "symmetry": "Eg", "relative_intensity": null, "raman_active": true, "kinetic_energy": "F 38%, O 26%, Zn 19%"}, {"frequency_cm-1": 128, "symmetry": "A2u (∥ c)", "relative_intensity": 1, "raman_active": false, "kinetic_energy": "K 78%"}, {"frequency_cm-1": 129, "symmetry": "Eu (⊥ c)", "relative_intensity": 3, "raman_active": false, "kinetic_energy": "O 37%, Cd 33%"}, {"frequency_cm-1": 139, "symmetry": "A2g", "relative_intensity": null, "raman_active": false, "kinetic_energy": "K 89%"}, {"frequency_cm-1": 142, "symmetry": "A2u (∥ c)", "relative_intensity": 2, "raman_active": false, "kinetic_energy": "Zn 45%, Cd 27%, O 16%"}, {"frequency_cm-1": 143, "symmetry": "Eu (⊥ c)", "relative_intensity": 1, "raman_active": false, "kinetic_energy": "Cd 40%, F 34%"}, {"frequency_cm-1": 181, "symmetry": "A1g", "relative_intensity": null, "raman_active": true, "kinetic_energy": "Zn 83%"}, {"frequency_cm-1": 190, "symmetry": "A1u", "relative_intensity": null, "raman_active": false, "kinetic_energy": "Zn 71%, Cd 26%"}, {"frequency_cm-1": 204, "symmetry": "A2u (∥ c)", "relative_intensity": 4, "raman_active": false, "kinetic_energy": "Cd 41%, O 41%"}, {"frequency_cm-1": 207, "symmetry": "Eg", "relative_intensity": null, "raman_active": true, "kinetic_energy": "O 89%", "motion": "turns BO₃ groups"}, {"frequency_cm-1": 209, "symmetry": "Eu (⊥ c)", "relative_intensity": 0, "raman_active": false, "kinetic_energy": "O 61%, Zn 23%, Cd 16%", "motion": "turns BO₃ groups"}, {"frequency_cm-1": 219, "symmetry": "Eu (⊥ c)", "relative_intensity": 1, "raman_active": false, "kinetic_energy": "O 57%, Zn 20%"}, {"frequency_cm-1": 220, "symmetry": "Eg", "relative_intensity": null, "raman_active": true, "kinetic_energy": "O 75%, F 16%", "motion": "turns BO₃ groups"}, {"frequency_cm-1": 252, "symmetry": "A2g", "relative_intensity": null, "raman_active": false, "kinetic_energy": "O 75%, B 16%", "motion": "shifts BO₃ groups"}, {"frequency_cm-1": 255, "symmetry": "A1g", "relative_intensity": null, "raman_active": true, "kinetic_energy": "O 69%, Zn 16%, B 15%", "motion": "shifts BO₃ groups"}, {"frequency_cm-1": 267, "symmetry": "A1u", "relative_intensity": null, "raman_active": false, "kinetic_energy": "O 57%, Zn 16%, Cd 15%"}, {"frequency_cm-1": 333, "symmetry": "Eg", "relative_intensity": null, "raman_active": true, "kinetic_energy": "O 56%, Zn 33%"}, {"frequency_cm-1": 333, "symmetry": "Eg", "relative_intensity": null, "raman_active": true, "kinetic_energy": "O 56%, Zn 33%"}, {"frequency_cm-1": 338, "symmetry": "Eu (⊥ c)", "relative_intensity": 16, "raman_active": false, "kinetic_energy": "O 58%, Zn 28%"}, {"frequency_cm-1": 338, "symmetry": "Eu (⊥ c)", "relative_intensity": 4, "raman_active": false, "kinetic_energy": "O 58%, Zn 28%"}, {"frequency_cm-1": 391, "symmetry": "A2u (∥ c)", "relative_intensity": 4, "raman_active": false, "kinetic_energy": "O 56%, F 37%", "motion": "turns BO₃ groups"}, {"frequency_cm-1": 437, "symmetry": "A2g", "relative_intensity": null, "raman_active": false, "kinetic_energy": "O 67%, F 20%", "motion": "turns BO₃ groups"}, {"frequency_cm-1": 440, "symmetry": "A1u", "relative_intensity": null, "raman_active": false, "kinetic_energy": "O 87%", "motion": "turns BO₃ groups"}, {"frequency_cm-1": 453, "symmetry": "A1g", "relative_intensity": null, "raman_active": true, "kinetic_energy": "O 93%", "motion": "turns BO₃ groups"}, {"frequency_cm-1": 473, "symmetry": "A2u (∥ c)", "relative_intensity": 1, "raman_active": false, "kinetic_energy": "F 54%, O 38%", "motion": "stretches Zn–F"}, {"frequency_cm-1": 490, "symmetry": "A2g", "relative_intensity": null, "raman_active": false, "kinetic_energy": "F 70%, O 25%", "motion": "stretches Zn–F"}, {"frequency_cm-1": 668, "symmetry": "Eg", "relative_intensity": null, "raman_active": true, "kinetic_energy": "O 90%", "motion": "bends BO₃ groups"}, {"frequency_cm-1": 668, "symmetry": "Eg", "relative_intensity": null, "raman_active": true, "kinetic_energy": "O 90%", "motion": "bends BO₃ groups"}, {"frequency_cm-1": 670, "symmetry": "Eu (⊥ c)", "relative_intensity": 0, "raman_active": false, "kinetic_energy": "O 90%", "motion": "bends BO₃ groups"}, {"frequency_cm-1": 671, "symmetry": "Eu (⊥ c)", "relative_intensity": 4, "raman_active": false, "kinetic_energy": "O 90%", "motion": "bends BO₃ groups"}, {"frequency_cm-1": 718, "symmetry": "A2u (∥ c)", "relative_intensity": 3, "raman_active": false, "kinetic_energy": "B 78%, O 21%", "motion": "bends BO₃ groups"}, {"frequency_cm-1": 726, "symmetry": "A2g", "relative_intensity": null, "raman_active": false, "kinetic_energy": "B 76%, O 24%", "motion": "bends BO₃ groups"}, {"frequency_cm-1": 727, "symmetry": "A1g", "relative_intensity": null, "raman_active": true, "kinetic_energy": "B 76%, O 24%", "motion": "bends BO₃ groups"}, {"frequency_cm-1": 737, "symmetry": "A1u", "relative_intensity": null, "raman_active": false, "kinetic_energy": "B 74%, O 26%", "motion": "bends BO₃ groups"}, {"frequency_cm-1": 950, "symmetry": "A2g", "relative_intensity": null, "raman_active": false, "kinetic_energy": "O 100%", "motion": "stretches B–O symmetrically"}, {"frequency_cm-1": 951, "symmetry": "A2u (∥ c)", "relative_intensity": 0, "raman_active": false, "kinetic_energy": "O 100%", "motion": "stretches B–O symmetrically"}, {"frequency_cm-1": 951, "symmetry": "A1g", "relative_intensity": null, "raman_active": true, "kinetic_energy": "O 100%", "motion": "stretches B–O symmetrically"}, {"frequency_cm-1": 951, "symmetry": "A1u", "relative_intensity": null, "raman_active": false, "kinetic_energy": "O 100%", "motion": "stretches B–O symmetrically"}, {"frequency_cm-1": 1242, "symmetry": "Eg", "relative_intensity": null, "raman_active": true, "kinetic_energy": "B 74%, O 26%", "motion": "stretches B–O antisymmetrically"}, {"frequency_cm-1": 1243, "symmetry": "Eu (⊥ c)", "relative_intensity": 0, "raman_active": false, "kinetic_energy": "B 74%, O 26%", "motion": "stretches B–O antisymmetrically"}, {"frequency_cm-1": 1243, "symmetry": "Eg", "relative_intensity": null, "raman_active": true, "kinetic_energy": "B 74%, O 26%", "motion": "stretches B–O antisymmetrically"}, {"frequency_cm-1": 1243, "symmetry": "Eu (⊥ c)", "relative_intensity": 100, "raman_active": false, "kinetic_energy": "B 74%, O 26%", "motion": "stretches B–O antisymmetrically"}]}, "ground_state": {"method": "r²SCAN", "program": "dft", "energy_above_hull_meV_per_atom": 0, "magnetic_order": "none"}, "notes_on_the_results": {"notes": ["The Born charges, as means over directions and each element's atoms, are 1.23 for K, 2.32 for Cd, 2.09 for Zn, 2.05 for B, −1.76 for O and −1.29 for F. A line's dipole needn't follow from the mean Born charges, since their principal values run from 0.42 to 2.86 for B, from −2.68 to −0.96 for O and from −2.14 to −0.87 for F."]}, "run_times": {"this_property": ["r²SCAN DFPT Γ-point phonons, permittivity and Born charges with their ground state (26 atoms, 48 k-points, further k-points of its own for the field's response): 46 s on 16 vCPUs (AMD EPYC)."]}}